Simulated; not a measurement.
{"formula": "LaCu2AlSn", "space_group": "P4/nmm", "property": "Bader charges", "method": {"name": "r²SCAN, with Bader's analysis of the density", "program": "our DFT code", "known_error": "In our tests on over 100 crystals, our DFT code's and VASP's mean charges of an element differed by 0.01 e in the median, and by about 0.3 e at most, in perchlorates, where our DFT code's match a calculation with all the electrons."}, "notes": ["Sites are numbered by element in the order of the structure's list, and are given only where an element's atoms differ by 0.05 e or more.", "A Bader charge is not an oxidation state: in a salt it's usually smaller, and in an alloy it also counts how the atoms share the space.", "Our own script averages the atoms' charges, and gives any maximum of the density on a bond between two like atoms of a non-metal or metalloid to those atoms.", "Electrons between the atoms, as in an electride, count as an atom's unless the density has a maximum there.", "The values leave out spin–orbit coupling."], "values": {"mean_charges_e": {"La": 1.48, "Cu": -1.02, "Al": 0.97, "Sn": -0.41}, "charges_of_unlike_sites_e": {"Cu1": -0.33, "Cu2": -1.71}, "mean_basin_volumes_Å3": {"La": 22.7, "Cu": 19.9, "Al": 12.9, "Sn": 24.5}}, "structure": {"origin_choice": 2, "cell": {"a": 4.367, "c": 10.48}, "sites": [["La", "2c", 0.25, 0.25, 0.253], ["Cu", "2a", 0.75, 0.25, 0], ["Cu", "2c", 0.25, 0.25, 0.6174], ["Al", "2b", 0.75, 0.25, 0.5], ["Sn", "2c", 0.25, 0.25, 0.8644]], "relaxed_in": "r²SCAN", "starting_structure": "a calculated one from the Open Quantum Materials Database"}, "ground_state": {"method": "r²SCAN", "program": "our DFT code", "energy_above_hull_meV_per_atom": 41, "magnetic_order": "none"}, "run_times": {"this_property": ["Our DFT code, r²SCAN single point with Bader charges (10 atoms, 432 k-points): 19 s on 4 vCPUs (AMD EPYC)."]}}